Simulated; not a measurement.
{"material": "amorphous Si₃₇Te₄₀Se₂₃", "nominal_atomic_percent": {"Se": 23.0, "Si": 37.0, "Te": 40.0}, "how_its_cells_were_made": "A learned potential (a NEP) cooled 6 melts of about 100 atoms (starting temperature 1200 K) at 0.7 K/ps, under 0.3 GPa, and another, PET-MAD, annealed them. VASP, in r²SCAN+rVV10 without spin, then relaxed each glass's atoms and volume at 0 K. The melts were cooled under a load, which was chosen to bring six trial glasses near their measured densities. So fast a quench leaves more disorder than a real glass has, and the composition may really crystallise or unmix.", "cells": 6, "density": {"method": "The volume that VASP's r²SCAN+rVV10 gave after the learned potential's quench.", "known_error": "It was about 4% under the measured density in 32 chalcogenide glasses and films.", "g_per_cm3": 3.96}, "thermal_conductivity": {"method": "Calculated by the harmonic theory of Allen and Feldman, in r²SCAN+rVV10 without spin, by our plane-wave PAW DFT code. That relaxed each cell's atoms again at its volume, to 0.003 eV/Å, and found its force constants by perturbation theory, at 300 eV and Γ. They were interpolated to 4×4×4 wavevectors, with the long-ranged forces of the Born charges. Those forces are left out in cells 2 and 6, where the filled and empty levels at that k-point, which may be a defect's, lie within 0.5 eV, and the levels there are smeared by 0.05 eV. A mode's diffusivity sums its couplings to the others by the heat flux, and we gave that sum's delta function a Gaussian's standard deviation of 0.41 to 0.42 meV, which is four spacings of the lower half of the modes. The modes have Bose–Einstein statistics, and the structure is frozen at every temperature. Anharmonicity, the long free paths of sound waves, any electrons' heat and a film's interfaces are left out.", "known_error": "It usually reads low, and it failed its check on changes. For about 35 chalcogenide glasses and films at room temperature, it gave a median of about 0.75 of the measured value, and 0.6 to 1.15 for eight in ten. Most bulk selenides read about 0.7, as did Ge₂Sb₂Te₅, the best-measured film, while one laboratory's films and two Te-rich glasses mostly read high. It followed the changes among bulk Ge–Ga–Se glasses, but among like tellurides it did worse than assuming none. Other temperatures are unchecked, and many such glasses soften or crystallise below 600 K.", "numerical_tests": "In tests on about ten chalcogenide cells, another k-point moved the value at 300 K by up to 4%, and the recommended 500 eV by about 1% at most. Leaving out the Born charges' forces lowered it by 2 to 6%. VASP's force constants, with our own sum, gave 7% more in one cell. Twice the atoms moved GeSe₂'s by −1 ± 3%.", "cautions": ["Some of these results are doubtful; see the notes after them."], "at_300_k_w_per_m_k": 0.134, "its_standard_error_over_the_cells": 0.004, "by_cell_at_300_k_w_per_m_k": {"1": 0.131, "2": 0.137, "3": 0.122, "4": 0.133, "5": 0.126, "6": 0.154}, "thermal_diffusivity_at_300_k_mm2_per_s": 0.119, "by_temperature_w_per_m_k": {"100 K": 0.115, "150 K": 0.124, "200 K": 0.129, "250 K": 0.132, "300 K": 0.134, "400 K": 0.136, "500 K": 0.137, "600 K": 0.137}, "notes_on_the_results": {"cautions": ["In cell 6, some interpolated modes away from Γ are imaginary, and are left out.", "In cell 6, halving or doubling the Gaussian changes the value at 300 K by 15%.", "In cell 6, halving or doubling the Gaussian changes the value at 100 K by 18%."]}}, "minimum_thermal_conductivity": {"method": "Cahill and Pohl's formula, for comparison, with the speeds of sound from Voigt's averages of VASP's r²SCAN+rVV10 elastic constants. For those a learned potential proposed how the ions follow a strain.", "known_error": "It reads high. For about 35 chalcogenides, the value at 300 K was a median 1.3 times the measured one, and 1.1 to 2.1 for eight in ten. Such cells' Young's moduli average about 14% under the measured ones, so the speeds are probably a little low.", "longitudinal_and_transverse_speeds_km_per_s": [2.44, 1.34], "at_300_k_w_per_m_k": 0.27, "at_high_temperature_w_per_m_k": 0.27}, "thermodynamics": {"method": "Our harmonic sums over the same r²SCAN+rVV10 modes of our DFT code, at constant volume.", "known_error": "They weren't checked against measurements. They leave out anharmonicity, expansion, the glass transition and the configurational entropy.", "heat_capacity_j_per_g_k": {"100 K": 0.189, "150 K": 0.23, "200 K": 0.256, "250 K": 0.273, "300 K": 0.283, "400 K": 0.295, "500 K": 0.301, "600 K": 0.305}, "vibrational_entropy_at_300_k_j_per_k_and_mole_of_atoms": 37.5, "zero_point_energy_mev_per_atom": 35.6}, "vibrations": {"method": "Our sums over the same harmonic r²SCAN+rVV10 modes and Allen–Feldman diffusivities of our DFT code, with the cells pooled. A participation ratio is 1 where all atoms share a mode's energy equally.", "known_error": "They weren't checked against measurements. In four cells of various glasses, VASP's wavenumbers agreed within about 5 cm⁻¹ (root mean square). So small a cell describes the lowest band poorly, and overstates a localised mode's participation ratio.", "columns": ["per cent of the modes", "their mean diffusivity in mm²/s", "per cent of the conductivity at 300 K", "their mean participation ratio at Γ", "per cent of the infrared intensity at Γ, by the Born charges of cells 1, 3, 4 and 5"], "by_wavenumber_per_cm": {"0 to 50": [15.8, 0.308, 45.0, 0.31, 0.7], "50 to 100": [24.5, 0.153, 34.4, 0.35, 2.2], "100 to 150": [14.7, 0.07, 9.3, 0.27, 2.4], "150 to 200": [7.6, 0.018, 1.2, 0.11, 2.5], "200 to 250": [3.3, 0.007, 0.2, 0.07, 4.6], "250 to 300": [3.3, 0.011, 0.3, 0.06, 7.8], "300 to 350": [7.7, 0.041, 2.4, 0.1, 34.7], "350 to 400": [10.8, 0.072, 5.5, 0.15, 31.1], "400 to 450": [7.1, 0.03, 1.4, 0.1, 10.3], "450 to 500": [4.5, 0.012, 0.3, 0.06, 3.4], "500 to 550": [0.6, 0.001, 0.0, 0.03, 0.2], "550 to 600": [0.1, 0.0, 0.0, 0.02, 0.0]}}, "dielectric_response": {"method": "Perturbation theory in r²SCAN+rVV10 by our DFT code, on one shifted k-point, with the ions' part from the harmonic modes at Γ. One soft mode can dominate that part in a cell, so these are medians over cells 1, 3, 4 and 5.", "known_error": "These weren't checked against measurements, and defect levels in a quenched cell's gap can inflate them. In 99 chalcogenide cells the electronic constant was a median 6% above that of a method in VASP, and the static one 9%. In cells 1, 3 and 5, the program warned that the k-points may be too few for this response.", "electronic_dielectric_constant": 7.09, "static_dielectric_constant": 9.43, "mean_born_charges_e": {"Se": -1.36, "Si": 1.73, "Te": -0.81}}, "run_times": ["r²SCAN+rVV10 relaxation, perturbation theory with a field and Allen–Feldman sums in our DFT code, 4 runs (100 atoms): 842 to 1,256 s each on 16 vCPUs (AMD EPYC).", "r²SCAN+rVV10 relaxation, perturbation theory and Allen–Feldman sums in our DFT code, 2 runs (100 atoms): 793 to 867 s each on 16 vCPUs (AMD EPYC)."]}